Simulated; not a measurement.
{"formula": "FeAl6", "space_group": "Cmcm", "property": "phonon spectrum", "method": {"name": "harmonic phonons by finite displacements in r²SCAN", "program": "The DFT code for the forces and phonopy 4.13 for the interpolation, with our own scripts for the force constants and sums", "known_error": "In our tests on crystals that r²SCAN makes metals without moments, the entropy at 298 K was typically 2% from the measured one and at worst 13% too low (13 crystals), the highest optical frequency at Γ, without any longitudinal shift, typically 4% and at worst 14% (14), and the zone's boundary wasn't tested."}, "notes": ["The force constants are from frozen waves at 6 distinct wavevectors, on a superlattice that is at least 9 Å across.", "The electrons are smeared by 0.15 eV, which weakens any anomaly that comes from the Fermi surface.", "On a superlattice under 10 Å across the displacements may be off by 5% or more, since it has few of the long waves on which they rest.", "The sums over the modes are given whether or not the crystal survives to each temperature, and leave out anharmonicity, thermal expansion and the electrons' part.", "The k-points can move a metal's low modes far: in our tests a denser mesh raised one by half in one metal, and made a large imaginary one real in another.", "An instability that the Fermi surface causes between the calculated wavevectors could be missed, as could a weak one to a uniform strain.", "The Debye temperature is that of a Debye spectrum with the same mean frequency, and can lie far from the usual one, which rests on the sound waves.", "The dispersion's lines are in the reciprocal axes of the conventional cell, and run from Γ up to the wave that doubles the primitive cell. A point with * is interpolated, which is least sure for the lowest branches, and can make a real mode imaginary. On a superlattice under 10 Å across, a low mode with * can be off by half or more, as one was in our test of HfVGe.", "Wavevectors q are in the reciprocal axes of the conventional cell.", "The remaining notes are on the crystal's structure and ground state.", "r²SCAN puts the magnetic metals Cr, Fe and Co too low in energy beside many of their compounds, so one that has been made can seem unstable, most of all where that element is among its competing phases."], "structure": {"cell": {"a": 7.378, "b": 6.392, "c": 8.706}, "sites": [["Fe", "4c", 0, 0.0388, 0.25], ["Al", "8e", 0.1767, 0, 0], ["Al", "8f", 0, 0.353, 0.0988], ["Al", "8g", 0.1819, 0.7088, 0.25]], "relaxed_in": "r²SCAN", "starting_structure": "a calculated one from the Materials Project"}, "values": {"has_imaginary_modes": false, "highest_frequency_cm-1": 466, "optical_frequencies_at_gamma_cm-1": [87, 112, 119, 138, 149, 162, 174, 181, 188, 194, 200, 217, 221, 237, 244, 245, 246, 270, 273, 274, 278, 289, 289, 297, 313, 318, 324, 325, 330, 336, 338, 347, 350, 358, 362, 382, 387, 441, 466], "frequencies_at_zone_boundary_cm-1": {"q = (1/2, 1/2, 0)": [53, 130, 135, 141, 141, 160, 172, 177, 185, 188, 193, 196, 202, 208, 212, 218, 219, 227, 228, 237, 260, 265, 271, 272, 277, 283, 287, 294, 300, 305, 306, 333, 334, 334, 347, 350, 359, 365, 412, 418, 424, 447], "q = (1, 0, 0)": [61, 131, 131, 145, 169, 172, 183, 185, 192, 202, 204, 211, 211, 212, 215, 219, 220, 231, 232, 237, 237, 239, 246, 255, 257, 274, 288, 288, 290, 326, 327, 339, 342, 344, 347, 348, 350, 380, 384, 399, 417, 449], "q = (0, 0, 1/2)": [62, 62, 90, 90, 119, 119, 132, 132, 172, 172, 174, 174, 186, 186, 232, 232, 239, 239, 259, 259, 262, 262, 276, 276, 298, 298, 309, 309, 320, 320, 323, 323, 334, 334, 345, 345, 369, 369, 383, 383, 454, 454], "q = (1/2, 1/2, 1/2)": [76, 76, 140, 140, 166, 166, 177, 177, 187, 187, 192, 192, 206, 206, 218, 218, 226, 226, 243, 243, 251, 251, 273, 273, 277, 277, 289, 289, 309, 309, 321, 321, 331, 331, 349, 349, 362, 362, 415, 415, 441, 441], "q = (1, 0, 1/2)": [105, 105, 154, 154, 154, 154, 175, 175, 191, 191, 205, 205, 208, 208, 220, 220, 228, 228, 232, 232, 237, 237, 261, 261, 267, 267, 284, 284, 316, 316, 330, 330, 335, 335, 345, 345, 377, 377, 384, 384, 442, 442]}, "dispersion_cm-1": {"(ζ, 0, 0)": {"ζ = 0": [0, 0, 0, 87, 112, 119, 138, 149, 162, 174, 181, 188, 194, 200, 217, 221, 237, 244, 245, 246, 270, 273, 274, 278, 289, 289, 297, 313, 318, 324, 325, 330, 336, 338, 347, 350, 358, 362, 382, 387, 441, 466], "ζ = 1/2*": [26, 97, 111, 127, 154, 164, 175, 177, 177, 186, 189, 193, 195, 198, 214, 222, 225, 242, 250, 252, 255, 258, 259, 266, 270, 276, 277, 287, 293, 294, 308, 323, 340, 341, 351, 354, 370, 381, 400, 411, 425, 452], "ζ = 1": [61, 131, 131, 145, 169, 172, 183, 185, 192, 202, 204, 211, 211, 212, 215, 219, 220, 231, 232, 237, 237, 239, 246, 255, 257, 274, 288, 288, 290, 326, 327, 339, 342, 344, 347, 348, 350, 380, 384, 399, 417, 449]}, "(0, ζ, 0)": {"ζ = 0": [0, 0, 0, 87, 112, 119, 138, 149, 162, 174, 181, 188, 194, 200, 217, 221, 237, 244, 245, 246, 270, 273, 274, 278, 289, 289, 297, 313, 318, 324, 325, 330, 336, 338, 347, 350, 358, 362, 382, 387, 441, 466], "ζ = 1/2*": [48, 115, 119, 129, 154, 157, 158, 168, 176, 188, 196, 196, 201, 203, 205, 215, 219, 219, 234, 243, 259, 262, 275, 286, 288, 290, 300, 305, 305, 316, 323, 329, 329, 330, 346, 359, 360, 372, 380, 390, 434, 454], "ζ = 1": [61, 131, 131, 145, 169, 172, 183, 185, 192, 202, 204, 211, 211, 212, 215, 219, 220, 231, 232, 237, 237, 239, 246, 255, 257, 274, 288, 288, 290, 326, 327, 339, 342, 344, 347, 348, 350, 380, 384, 399, 417, 449]}, "(0, 0, ζ)": {"ζ = 0": [0, 0, 0, 87, 112, 119, 138, 149, 162, 174, 181, 188, 194, 200, 217, 221, 237, 244, 245, 246, 270, 273, 274, 278, 289, 289, 297, 313, 318, 324, 325, 330, 336, 338, 347, 350, 358, 362, 382, 387, 441, 466], "ζ = 1/4*": [32, 47, 67, 88, 102, 125, 142, 143, 162, 166, 183, 187, 192, 200, 204, 232, 239, 246, 248, 256, 268, 274, 274, 276, 276, 297, 311, 313, 315, 322, 323, 327, 333, 338, 346, 347, 362, 368, 382, 386, 445, 463], "ζ = 1/2": [62, 62, 90, 90, 119, 119, 132, 132, 172, 172, 174, 174, 186, 186, 232, 232, 239, 239, 259, 259, 262, 262, 276, 276, 298, 298, 309, 309, 320, 320, 323, 323, 334, 334, 345, 345, 369, 369, 383, 383, 454, 454]}}, "density_of_states": {"bin_width_cm-1": 25, "percent_of_modes": [0, 1, 2, 2, 2, 5, 7, 11, 10, 8, 10, 9, 8, 9, 7, 3, 3, 3, 1]}, "mean_frequency_cm-1": 258, "mean_frequency_by_element_cm-1": {"Fe": 233, "Al": 262}, "debye_temperature_of_the_mean_frequency_K": 494, "widest_gap_cm-1": 0, "zero_point_energy_meV_per_atom": 47.9, "vibrational_free_energy_meV_per_atom": {"50 K": 48, "100 K": 46, "200 K": 36, "298 K": 16, "600 K": -84, "1000 K": -275}, "vibrational_entropy_J_per_K_mol_atoms": {"50 K": 1.0, "100 K": 5.0, "200 K": 15.1, "298 K": 23.2, "600 K": 39.3, "1000 K": 51.8}, "isochoric_heat_capacity_J_per_K_mol_atoms": {"50 K": 2.6, "100 K": 9.9, "200 K": 18.6, "298 K": 21.7, "600 K": 24.1, "1000 K": 24.6}, "isochoric_specific_heat_at_298_K_J_per_g_K": 0.698, "mean_on_site_force_constant_N_per_m": {"Fe": 192, "Al": 123}, "rms_displacement_along_one_axis_at_298_K_Å": {"Fe": 0.064, "Al": 0.094}, "rms_displacement_along_one_axis_at_0_K_Å": {"Fe": 0.038, "Al": 0.054}, "rms_displacement_by_axis_at_298_K_Å": {"Fe": {"a": 0.063, "b": 0.061, "c": 0.067}, "Al": {"a": 0.077, "b": 0.098, "c": 0.104}}}, "ground_state": {"method": "r²SCAN", "program": "dft", "energy_above_hull_meV_per_atom": 6, "magnetic_order": "none"}, "notes_on_the_results": {"notes": ["The zone's boundary is listed only where a wave doubles the cell. The softest mode there has 99% of its kinetic energy on Al. Al moves furthest.", "The spectrum has no gap wider than 6 cm⁻¹."]}, "run_times": {"this_property": ["r²SCAN single point (14 atoms, 256 k-points): 8 s on 4 vCPUs (AMD EPYC).", "r²SCAN single point, 56 runs: from 10 s (14 atoms, 256 k-points) to 80 s (28 atoms, 128 k-points) on 16 vCPUs, summing to 36 min.", "phonopy, phonon spectrum and thermal properties from given force constants (14 atoms): 2 s on 4 vCPUs (AMD EPYC).", "phonopy, phonon density of states from given force constants (14 atoms): 1 s on 4 vCPUs (AMD EPYC).", "phonopy, phonon dispersion from given force constants (14 atoms): 2 s on 4 vCPUs (AMD EPYC).", "Together these used 9.7 vCPU-hours."]}}